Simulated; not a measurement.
{"formula": "CsAg2CeBr6", "space_group": "R3", "property": "magnetic ground state among collinear orders", "method": {"name": "r²SCAN+U (U = 1 eV on Ce)", "program": "dft", "known_error": "On oxides and halides of Ce and uranium we have tested it on only two measured magnets, which are too few to give its error."}, "notes": ["The moments are spins alone, and a site's is that within a sphere whose radius is about 0.4 of its atom's shortest bond.", "The electrons with a U may settle in several states, and this is the lowest that a search found in this cell. The moment on Ce is the spin alone, without the orbital moment, which opposes the spin and is usually larger.", "In our tests on UO₂, CeO₂ and CeF₃, the gap in r²SCAN+U was about 1 to 3 eV too narrow (against the measured gaps in Chen and Kaltsoyannis, J. Phys. Chem. C 126, 11426, 2022; Lukens et al., Chemical Science, 2023; and Itoh et al., Journal of Luminescence, 2009)."], "caution": "Some of these results are doubtful; see the notes after them.", "structure": {"cell": {"a": 7.542, "c": 20.607}, "sites": [["Cs", "3a", 0, 0, 0], ["Ag", "3a", 0, 0, 0.2089], ["Ag", "3a", 0, 0, 0.7288], ["Ce", "3a", 0, 0, 0.5384], ["Br", "9b", 0.0103, 0.325, 0.8045], ["Br", "9b", 0.1256, 0.7893, 0.2995]], "relaxed_in": "r²SCAN+U (U = 1 eV on Ce)", "starting_structure": "a calculated one from the Alexandria database"}, "values": {"magnetic_order": "ferromagnetic", "kind_of_order_is_decided_in_this_method": false, "net_moment_μB_per_formula_unit": 1.0, "magnetisation_T": 0.034, "site_moments_μB": {"Ce": 1.01}}, "ground_state": {"method": "r²SCAN+U", "program": "dft", "energy_above_hull_meV_per_atom": 47}, "notes_on_the_results": {"notes": ["The magnetic order is undecided, since the lowest states are too close to rank with confidence. One of them has opposed spins and no net moment, and the values are for another. The spins lie 7.5 Å or more apart and hardly couple, so they would be paramagnetic at all but the lowest temperatures.", "This is the lowest state found from five collinear starts. With the full k-points, and relaxed only where that promised a gain, the best other state, in which the share of Ce–Ce pairs that are opposed is 2/3 at 7.54 Å and 1/3 at 8.13 Å, lies within 0.1 meV per Ce of it."]}}